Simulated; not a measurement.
{"formula": "Rb2KSbF6", "space_group": "R3", "property": "relaxed structure and formation energy", "method": {"name": "r²SCAN", "program": "dft", "known_error": "On oxides and halides in our tests, it missed measured formation enthalpies by 0.07 eV per atom and volumes by 1% on average. Its competing phases and elements may have used any of our builds. Put on one zero, their energies agreed within 0.13 meV per atom in nine of ten, but about one magnetic run in fifty ended in another state."}, "notes": ["A learned potential took the relaxation's first steps, and DFT finished it. No distortion of lower symmetry was looked for, except any that an order of spins or orbitals brings, so the crystal may be unstable against one.", "The values with spin–orbit coupling rest on a further run, with no atom moved. All the others leave it out.", "The hull is built from a list of measured and predicted phases of these elements, in the same method. Most of those were relaxed by a learned potential and then loosely by DFT, which in a few left the potential's cell as it was.", "A label such as Rb1 counts that element's sites, in the structure's order.", "The formation energy is relative to bcc Rb, bcc K, rhombohedral Sb and F₂ molecules.", "Our list of phases has no other structure of this formula, so none was compared.", "The gap of a halide in r²SCAN is typically 25 to 35% too narrow, by our tests."], "structure": {"cell": {"a": 6.723, "c": 15.042}, "sites": [["Rb", "3a", 0, 0, 0], ["Rb", "3a", 0, 0, 0.4954], ["K", "3a", 0, 0, 0.2451], ["Sb", "3a", 0, 0, 0.7498], ["F", "9b", 0.0789, 0.3583, 0.7976], ["F", "9b", 0.1368, 0.7266, 0.3273]], "relaxed_in": "r²SCAN", "before_relaxation": {"source": "a calculated one from the Alexandria database", "space_group": "R3", "cell": {"a": 6.767, "c": 15.867}, "sites": [["Rb", "3a", 0, 0, 0], ["Rb", "3a", 0, 0, 0.4937], ["K", "3a", 0, 0, 0.2369], ["Sb", "3a", 0, 0, 0.737], ["F", "9b", 0.0773, 0.3414, 0.7962], ["F", "9b", 0.1271, 0.7274, 0.3181]]}}, "values": {"formation_energy_eV_per_atom": -2.796, "energy_above_hull_meV_per_atom": 53, "cohesive_energy_eV_per_atom": 3.81, "band_gap_eV": 5.04, "gap_is_direct": false, "least_direct_gap_eV": 5.06, "density_g_per_cm3": 3.77, "volume_Å3_per_atom": 19.62, "magnetic_order": "none", "formation_energy_with_spin_orbit_eV_per_atom": -2.791, "band_gap_with_spin_orbit_eV": 4.98, "least_direct_gap_with_spin_orbit_eV": 5.01, "dimensions_of_bonding": 3, "is_polar": true, "nearest_neighbours_Å": {"Sb–F": 2.06, "K–F": 2.57, "Rb–F": 2.73}, "neighbours": {"Rb1": "6 F (3 at 2.75 and 3 at 2.94 Å)", "Rb2": "9 F (3 at 2.73, 3 at 2.94 and 3 at 3.51 Å) [3 more F at 4.06 Å]", "K": "6 F (3 at 2.57 and 3 at 2.73 Å) [KF₆ octahedron, angles 80 to 101°]", "Sb": "6 F (3 at 2.06 and 3 at 2.31 Å)", "F1": "1 Sb at 2.31 Å, 1 K at 2.57 Å and 2 Rb at 2.73 and 2.75 Å", "F2": "1 Sb at 2.06 Å, 1 K at 2.73 Å and 3 Rb (2 at 2.94 and 1 at 3.51 Å)"}, "shortest_distances_of_other_pairs_Å": {"Rb–K": 3.69, "Rb–Sb": 3.76}, "lowest_mixture_of_other_formulas": [{"formula": "Rb2SbF5", "space_group": "Cmcm", "share_of_atoms": 0.8, "formation_energy_eV_per_atom": -2.829, "structure_is_by_analogy": true}, {"formula": "KF", "space_group": "Fm-3m", "share_of_atoms": 0.2, "formation_energy_eV_per_atom": -2.929, "structure_is_from": "the Materials Project"}], "energy_above_that_mixture_meV_per_atom": 53}, "notes_on_the_results": {"notes": ["No moments survive from a start with parallel spins.", "The band gap is indirect, from a point near k = (0.43, −0.19, 1.48) to the zone-boundary point k = (0.5, 0, 0.5). The least direct gap lies at the zone-boundary point k = (0, 0, 1.5). Here k is in the reciprocal axes of the conventional cell."]}, "run_times": {"relaxation_and_ground_state": ["The learned potential PET-MAD, first guess at the structure, which DFT may not use (10 atoms): 15 s on 4 vCPUs (Intel Xeon).", "r²SCAN single point, 3 runs (10 atoms): from 4 s (3×3×3 k-mesh) to 23 s (6×6×6 k-mesh) on 4 vCPUs (Intel Xeon), summing to 43 s.", "r²SCAN relaxation (10 atoms, 4×4×4 k-mesh, 5 steps): 13 s on 4 vCPUs (Intel Xeon).", "r²SCAN single point with band energies, 2 runs (10 atoms, 4×4×4 k-mesh): 14 s (bands at 49 k-points) and 18 s (bands at 81 k-points) on 4 vCPUs (Intel Xeon).", "r²SCAN+SOC single point with band energies (10 atoms, 3×3×3 k-mesh, bands at 10 k-points): 10 s on 4 vCPUs (Intel Xeon).", "Together these used 7.5 vCPU-minutes."]}}